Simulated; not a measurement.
{"formula": "AuSn4", "space_group": "Ccce", "property": "relaxed structure and ground state", "method": {"name": "PBE", "program": "dft", "in_general": "The crystal is relaxed with density functional theory in a plane-wave PAW code, using PBE, a GGA functional, with spin. DFT starts from a learned potential's guess (PET-MAD or PET-OMat) where that lies near the starting structure, and from the starting structure too where the guess goes far. A few collinear magnetic orders are tried wherever a moment survives, and the relaxation keeps the starting symmetry unless such an order lowers it. All this is at 0 K, for perfectly ordered crystals, without zero-point energy, spin–orbit coupling, a Hubbard U or long-range dispersion forces."}, "structure": {"origin_choice": 2, "cell": {"a": 6.671, "b": 11.913, "c": 6.631}, "sites": [["Au", "4a", 0, 0.25, 0.25], ["Sn", "16i", 0.1626, 0.1202, 0.5832]], "relaxed_in": "PBE", "starting_structure": "a calculated one from the Materials Project", "before_relaxation": {"space_group": "Ccce", "origin_choice": 2, "cell": {"a": 6.494, "b": 11.966, "c": 6.567}, "sites": [["Au", "4a", 0, 0.25, 0.25], ["Sn", "16i", 0.1645, 0.119, 0.5827]]}}, "values": {"volume_Å3_per_atom": 26.35, "density_g_per_cm3": 8.47, "formation_energy_eV_per_atom": -0.073, "band_gap_eV": 0.0, "magnetic_order": "none"}, "measured": ["Measured at an unlisted temperature, in space group Aea2: a = 6.512 Å, b = 6.516 Å and c = 11.707 Å (Journal of the Less Common Metals, 1984; COD 1510307). The relaxed volume is 6.1% larger. The relaxed crystal is more symmetric than the measured one: its cell's shape differs by strains of up to 0.4%, and its atoms are displaced by up to 0.09 Å."], "notes_on_the_results": {"notes": ["Relaxed AuSn₄: space group Ccce, 10 atoms in the primitive cell, 26.35 Å³ per atom, 8.47 g/cm³", "Neighbours: Au has 8 Sn (4 at 2.91 and 4 at 2.95 Å) [square antiprism]. Sn has 2 Au at 2.91 and 2.95 Å and 7 Sn (2 at 3.09 to 3.10 and 5 at 3.48 to 3.51 Å).", "Formation energy: −0.073 eV per atom, from fcc Au (space group Fm-3m) and grey Sn (space group Fd-3m).", "Magnetism: no moments survive from a start with parallel spins.", "Band gap (PBE): none, so it is a metal. The density of states at the Fermi level, averaged over about 0.1 eV, is 0.49 per eV per atom."]}, "run_times": {"this_calculation": ["The learned potential PET-MAD, first guess at the structure, which DFT may not use (10 atoms): 12 s on 4 vCPUs (AMD EPYC).", "PBE single point, 4 runs (10 atoms): from 7 s (128 k-points, light settings) to 26 s (128 k-points, spin-polarised, light settings) on 4 vCPUs (Intel Xeon), summing to 68 s.", "PBE relaxation (10 atoms, 144 k-points, 5 steps): 22 s on 4 vCPUs (Intel Xeon).", "PBE relaxation (10 atoms, 320 k-points, 5 steps): 13 s on 16 vCPUs (AMD EPYC).", "PBE single point with band energies (10 atoms, 180 k-points, bands at 166 k-points): 15 s on 16 vCPUs (Intel Xeon).", "Together these used 14 vCPU-minutes."]}}